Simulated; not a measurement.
{"formula": "KBaPdH3", "space_group": "P6_3/mmc", "property": "spin–orbit splittings at the band edges", "method": {"name": "r²SCAN with spin–orbit coupling", "program": "dft", "known_error": "In our tests on 11 semiconductors with no atom heavier than tellurium, r²SCAN's split-off energies were typically 5% under the measured ones (in Carrier and Wei, arXiv:cond-mat/0403409), while its gaps are usually too narrow, and its spin splittings have had only one test against measurement (Sakano et al., arXiv:1205.3005)."}, "notes": ["The bands, and so the gap, were made self-consistent with spin–orbit coupling, with no atom moved.", "The crystal has an inversion, which with time reversal keeps every level twofold, so no band's spins are split.", "Coordinates of k are in the reciprocal axes of the conventional cell.", "The remaining notes are on the crystal's structure and ground state.", "The gap in r²SCAN is typically 20 to 30% too narrow, by our tests."], "values": {"r²SCAN_gap_without_the_coupling_eV": 1.75, "r²SCAN_gap_with_the_coupling_eV": 1.74, "valence_top_at": "K", "conduction_bottom_at": "near k = (0, 0, 0.4)", "valence_spin_splitting_meV": 0, "valence_spin_splitting_coefficient_α_eV_Å": 0, "conduction_spin_splitting_meV": 0, "conduction_spin_splitting_coefficient_α_eV_Å": 0}, "structure": {"cell": {"a": 6.4, "c": 6.262}, "sites": [["K", "2a", 0, 0, 0], ["Ba", "2c", "1/3", "2/3", 0.25], ["Pd", "2d", "1/3", "2/3", 0.75], ["H", "6h", 0.8196, 0.6392, 0.25]], "relaxed_in": "r²SCAN", "starting_structure": "a calculated one from the Alexandria database"}, "ground_state": {"method": "r²SCAN", "program": "dft", "energy_above_hull_meV_per_atom": 50, "magnetic_order": "none"}, "notes_on_the_results": {"notes": ["Without the coupling, neither edge is a threefold level that lies clear of the other bands, so no split-off energy is given."]}, "run_times": {"this_property": ["r²SCAN+SOC single point with band energies (12 atoms, 4×4×4 k-mesh, with a search for the band edges over many further k-points): 4 s on 16 vCPUs (AMD EPYC)."]}}